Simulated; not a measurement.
{"material": "Ruddlesden–Popper Ba₄Ti₃O₁₀, as a (001) film at +2% biaxial strain", "wanted": "its permittivity, soft modes and gap, as a capacitor's dielectric", "series": ["Ruddlesden–Popper A₄Ti₃O₁₀, as a (001) film at +2% biaxial strain: A changes", "Ruddlesden–Popper Baₙ₊₁TiₙO₃ₙ₊₁, as a (001) film at +2% biaxial strain: n changes", "Ruddlesden–Popper Ba₄Ti₃O₁₀, as a (001) film under biaxial strain: the strain changes", "Ruddlesden–Popper Ba₄M₃O₁₀, as a (001) film at +2% biaxial strain: M changes"], "method": "Plane-wave PAW DFT in VASP 6.6.1 (a patched build, r10), at 0 K and without spin, in a neutral periodic cell, Ba₈Ti₆O₂₀. It has a cutoff of 600 eV, mostly the GW potentials, a correction for Pulay stress, and 16 k-points, moved a quarter of a step off Γ. The learned potential PET-MAD searched for distortions from 33 shaken starts, and PBEsol relaxed its lowest 3 minima and went on from the lowest. Each functional relaxed the atoms and the lattice itself, and went on downhill wherever a vibration at Γ was unstable, alone or with a strain, whose stiffness was taken from the learned potential. So only distortions with this cell's period were tried. The film is a bulk cell with no surfaces, which can stretch and shear out of its plane. Its strain is counted from the stress-free cell's lattice in the same functional, made tetragonal at its own volume, and is positive in tension. Force constants are by central differences: along all 99 directions in PBEsol, and along the soft and polar ones (15 in r²SCAN+rVV10 and 15 in the LDA) in the others, with PBEsol's between the rest. Optical permittivities and Born charges are by perturbation theory, which VASP doesn't have for meta-GGAs. So each permittivity that is labelled r²SCAN+rVV10 has that functional's structure and forces, but PBEsol's optical part and Born charges on that structure. For fields of 1 MV/cm, the atoms are relaxed at fixed strain under the field's forces on their zero-field Born charges, with the symmetry that the field leaves. Gaps are on a finer mesh through Γ. A hybrid's is for the r²SCAN+rVV10 structure, as PBEsol's gap there plus the hybrid's change from it on a coarse mesh. The dielectric-dependent hybrid is PBE0 with its share of exact exchange set to 1 over PBEsol's mean optical permittivity there.", "definitions": "Permittivities are relative and at fixed strain, for one domain with classical ions at 0 K, and have no part from moving walls, hopping defects or carriers. a, b and c are the conventional axes of the ideal Ruddlesden–Popper structure, as this cell deforms them. Where it shears them, values along a, b and c are along the three perpendicular directions that lie nearest to them. A mean is a third of the trace. A numerical range is for every force constant being 0.1 eV/Å² stiffer or softer, and a permittivity is given as over a value where a direction that carries a dipole is too flat to resolve. The permittivity between two fields is the change in electric displacement over the change in field, each applied to the relaxed cell. An axis's soft mode is the lowest transverse vibration that gives at least a tenth of the ions' permittivity along it, or else the one that gives most. Where several give about a tenth, a slight change in the forces can change which that is. Even with no strain, a film's plane can split equal vibrations, and so their share. A negative frequency is an imaginary one. A polar distortion is one that allows a polarisation which the ions on their ideal sites wouldn't, and may be only a dopant's off-centring. Shifts are from the nearest ideal sites, less the anions' mean shift. Their polarisation has no part from the electrons, and includes that of the atoms that move around a dopant or vacancy, which isn't ferroelectricity. Space groups hold within 0.012 Å, and coordinations are Hoppe's effective ones. A cell's framework is the bonds of the cations on Ti's sites, up to 1.3 times each one's mean length. The cell counts as its phase while it keeps most of the ideal framework's bonds, gains few others, and keeps roughly its shape, so it may be tilted, distorted, or rebuilt around a dopant.", "known_errors": ["Against measurements, where the first method is judged by marks that were set beforehand. In these checks alone, a cell with any polar distortion counts as having a 1/ε of 0, since none of the measured crystals is ferroelectric.", "1/ε of titanates and KTaO₃ at room temperature, in r²SCAN+rVV10, PBEsol and the LDA: 5 values are off by a mean 46%, 61% and 32%, or with signs −43%, −61% and −12% (mark 20%). That misses. Scored again afterwards, with each polar cell's own permittivity: 5 values are off by a mean 36%, 42% and 32%, or with signs −33%, −41% and −12%.", "1/ε of rutile, titanates and BaZrO₃ under 50 K, in r²SCAN+rVV10, PBEsol and the LDA: 6 values are off by a mean 32%, 49% and 31%, or with signs −27%, −49% and −2.7% (mark 20%). That misses.", "1/ε between undoped oxides or their axes, in r²SCAN+rVV10, PBEsol and the LDA: 20 changes are off by 23%, 24% and 26% of their mean size (mark 50%); the sign is right in 20, 20 and 20 of 20 (mark 80%). That passes. Scored again afterwards, with each polar cell's own permittivity: 20 changes are off by 24%, 26% and 26% of their mean size; the sign is right in 20, 19 and 20 of 20.", "Whether a crystal, alloy or strained film is ferroelectric when cold, in r²SCAN+rVV10, PBEsol and the LDA: it's right in 17, 15 and 17 of 19 (mark 80%). That passes.", "Anatase's soft mode under strain, with no measurement on strained rutile, in r²SCAN+rVV10, PBEsol and the LDA: 3 changes are off by 113%, 121% and 62% of their mean size (mark 50%); the sign is right in 3, 3 and 3 of 3 (mark 100%). That misses.", "SrTiO₃'s permittivity between ±1 MV/cm at room temperature, from a fit that is probably extrapolated, and which of two directions in rutile a field lowers more, in r²SCAN+rVV10, PBEsol and the LDA: 1 value is off by 39%, 54% and 17%, or with signs 39%, 54% and 17% (mark 30%); the sign is right in 1, 1 and 1 of 1 (mark 100%). That misses.", "Undoped oxides' soft modes at room temperature, in r²SCAN+rVV10, PBEsol and the LDA: 11 values are off by a mean 17%, 27% and 15%, or with signs −14%, −27% and −9% (mark 15%). That misses.", "Lattice constants from rutile to RuO₂, IrO₂ and SnO₂, in r²SCAN+rVV10, PBEsol and the LDA: 6 changes are off by 10%, 17% and 16% of their mean size (mark 20%); the sign is right in 6, 6 and 6 of 6 (mark 100%). That passes.", "Undoped oxides' lattice constants at room temperature, in r²SCAN+rVV10, PBEsol and the LDA: 12 values are off by a mean 0.2%, 0.3% and 1.2%, or with signs −0.2%, −0.3% and −1.2% (mark 0.5%). That passes.", "Undoped oxides' optical permittivity, which for the first method is PBEsol's on its structure, in r²SCAN+rVV10, PBEsol and the LDA: 7 values are off by a mean 15%, 16% and 15%, or with signs 15%, 16% and 15% (mark 10%). That misses.", "Undoped oxides' gaps, mostly optical ones, in HSE06, the dielectric-dependent hybrid, r²SCAN+rVV10, PBEsol and the LDA: 18 values are off by a mean 8%, 6%, 29%, 42% and 40%, or with signs −2.6%, 3.0%, −29%, −42% and −40% (mark 10%); 11 changes are off by 38%, 20%, 38%, 48% and 43% of their mean size (mark 50%); the sign is right in 10, 11, 10, 9 and 10 of 11 (mark 80%). That passes.", "A ferroelectric cell's permittivity is that of one frozen domain. So a dopant or strain that makes it more polar can lower it here, and yet raise it at room temperature, by bringing the Curie point nearer. No such permittivity has a check against measurements.", "A finer k-mesh moved a soft mode's force constant by up to 0.1 eV/Å² in rutile, anatase and SrTiO₃, which is about 3% of a permittivity of 100, and 30% of one of 1,000. Equivalent axes can differ by as much. Four cases were repeated whole on finer meshes, which moved their gaps by under 1%.", "In the first 63 repeats in Quantum ESPRESSO, with other potentials, PBEsol's 1/ε differed by a median 3%. Soft crystals differed more: KTaO₃'s permittivity was about 330 here and 2,500 there, and BaO's 109 and 75.", "The learned potential slightly favours polar forms. Of the first 135 cells that were searched again from another seed, two ended lower, by 1 and 4 meV per formula unit. "], "doubts": ["Some of these results are doubtful; see the notes after them."], "static_permittivity_normal_to_the_film": {"r²SCAN+rVV10": 28.7, "PBEsol": 29.9, "LDA": 28.6}, "static_permittivity_along_a_b_c": {"r²SCAN+rVV10": [29.1, 29.1, 28.7], "PBEsol": [32.8, 32.8, 29.9], "LDA": [40.1, 40.1, 28.6]}, "mean_static_permittivity": {"r²SCAN+rVV10": 28.9, "PBEsol": 31.8, "LDA": 36.3}, "principal_static_permittivities": {"r²SCAN+rVV10": [22.5, 28.7, 35.6], "PBEsol": [25.5, 29.9, 40.1], "LDA": [28.6, 30.9, 49.4]}, "optical_permittivity_along_a_b_c": {"PBEsol on the r²SCAN+rVV10 structure": [5.23, 5.23, 5.5], "PBEsol": [5.27, 5.27, 5.53], "LDA": [5.44, 5.44, 5.64]}, "normal to the film": {"static_permittivity's_numerical_range": {"r²SCAN+rVV10": [28.4, 29.1], "PBEsol": [29.6, 30.3], "LDA": [28.3, 28.9]}, "permittivity_between_fields_of_±1_MV_per_cm": {"r²SCAN+rVV10": 28.7, "PBEsol": 29.9, "LDA": 28.5}, "polarisation_gained_in_each_field_uC_per_cm2": {"r²SCAN+rVV10": [2.46, 2.46], "PBEsol": [2.56, 2.56], "LDA": [2.44, 2.44]}, "energy_stored_in_each_field_J_per_cm3": {"r²SCAN+rVV10": [1.23, 1.23], "PBEsol": [1.28, 1.28], "LDA": [1.22, 1.22]}}, "soft_mode_along_a_b_c_per_cm": {"r²SCAN+rVV10": [156, 156, 179], "PBEsol": [144, 144, 170], "LDA": [153, 153, 180]}, "its_share_of_the_ions'_permittivity": {"r²SCAN+rVV10": [0.26, 0.26, 0.22], "PBEsol": [0.3, 0.3, 0.25], "LDA": [0.3, 0.3, 0.24]}, "the_cell's_lowest_and_highest_optical_vibration_per_cm": {"PBEsol": [63, 753]}, "gap_eV": {"r²SCAN+rVV10": 2.87, "PBEsol": 2.45, "LDA": 2.29, "HSE06": 4.02, "dielectric-dependent hybrid": 4.19}, "dielectric-dependent_hybrid's_share_of_exact_exchange": 0.188, "space_group": {"r²SCAN+rVV10": "Fmm2, with a polar distortion", "PBEsol": "Fmm2, with a polar distortion", "LDA": "Fmm2, with a polar distortion"}, "a_b_c_A": {"r²SCAN+rVV10": [4.095, 4.095, 28.712], "PBEsol": [4.079, 4.079, 28.589], "LDA": [4.029, 4.029, 28.401]}, "angles_deg": {"r²SCAN+rVV10": [90.0, 90.0, 90.0], "PBEsol": [90.0, 90.0, 90.0], "LDA": [90.0, 90.0, 90.0]}, "volume_per_formula_unit_A3": {"r²SCAN+rVV10": 240.76, "PBEsol": 237.78, "LDA": 230.55}, "mean_polar_shift_of_Ti_along_a_b_c_A": {"r²SCAN+rVV10": [-0.152, -0.152, 0.0], "PBEsol": [-0.148, -0.148, 0.0], "LDA": [-0.123, -0.123, 0.0]}, "polarisation_of_the_ions'_shifts_by_formal_charges_uC_per_cm2": {"r²SCAN+rVV10": 23.6, "PBEsol": 23.6, "LDA": 20.2}, "mean_angle_at_the_anions_that_join_octahedra_deg": {"r²SCAN+rVV10": 171.9, "PBEsol": 172.0, "LDA": 173.2}, "as_a_film": {"normal_along_a_b_c": [0.0, 0.0, 1.0], "mean_stress_in_the_plane_GPa": {"r²SCAN+rVV10": 2.9, "PBEsol": 2.8, "LDA": 3.5}, "energy_over_the_stress-free_cell_meV_per_formula_unit": {"r²SCAN+rVV10": 94.4, "PBEsol": 89.9, "LDA": 110.1}}, "what_explains_them_in_r²SCAN+rVV10": {"by_element": {"Ba": {"mean_bond_A": 2.825, "shortest_bond_A": 2.712, "coordination": 10.2, "largest_shift_A": 0.13, "mean_PBEsol_born_charge_along_a_b_c_e": [2.75, 2.75, 2.84]}, "Ti": {"mean_bond_A": 1.941, "shortest_bond_A": 1.852, "coordination": 4.9, "largest_shift_A": 0.22, "mean_PBEsol_born_charge_along_a_b_c_e": [5.49, 5.49, 5.87]}, "O": {"largest_shift_A": 0.1, "mean_PBEsol_born_charge_along_a_b_c_e": [-2.75, -2.75, -2.9]}}, "framework's_bonds": {"ideal": 36, "lost": 0, "new": 0}, "valence_edge": {"over_the_mean_potential_at_the_oxygen_cores_eV": 121.98, "elements'_shares": {"O": 0.99}}, "conduction_edge": {"over_the_mean_potential_at_the_oxygen_cores_eV": 124.85, "elements'_shares": {"Ti": 0.86, "O": 0.12}}}, "changes": {"from": "Ruddlesden–Popper Ba₄Ti₃O₁₀, as a (001) film at 0% biaxial strain", "1000 over the static permittivity normal to the film": {"r²SCAN+rVV10": 8.5, "PBEsol": 7.8, "LDA": 8.0, "methods_agree_on_the_sign": "yes"}, "1000 over the mean static permittivity": {"r²SCAN+rVV10": 12.6, "PBEsol": 12.5, "LDA": 17.5, "methods_agree_on_the_sign": "yes"}, "the permittivity between fields of ±1 MV/cm normal to the film": {"r²SCAN+rVV10": -9.2, "PBEsol": -9.1, "LDA": -8.5, "methods_agree_on_the_sign": "yes"}, "the gap, in eV": {"r²SCAN+rVV10": 0.26, "PBEsol": 0.27, "LDA": 0.31, "HSE06": 0.27, "dielectric-dependent hybrid": 0.36, "methods_agree_on_the_sign": "yes"}}, "r²SCAN+rVV10_structure": {"cell_A": [[4.095, 4.095, 0.0], [4.095, -4.095, 0.0], [-2.048, -2.048, -14.356]], "fractional_positions": {"Ba": "0.1928 0.5000 0.4031; 0.0575 0.5000 0.1354; 0.6928 0.0000 0.4031; 0.2897 0.0000 0.5969; 0.5575 0.0000 0.1354; 0.4220 0.0000 0.8646; 0.7897 0.5000 0.5969; 0.9220 0.5000 0.8646", "Ti": "0.3374 0.5000 0.7250; 0.1124 0.0000 0.2750; 0.8374 0.0000 0.7250; 0.9734 0.0000 0.0000; 0.6124 0.5000 0.2750; 0.4734 0.5000 0.0000", "O": "0.1235 0.2587 0.7260; 0.1235 0.7413 0.7260; 0.3070 0.5000 0.5918; 0.4442 0.5000 0.8637; 0.3975 0.2587 0.2740; 0.6235 0.2413 0.7260; 0.2152 0.0000 0.4082; 0.8070 0.0000 0.5918; 0.0805 0.0000 0.1363; 0.9442 0.0000 0.8637; 0.2629 0.2592 0.0000; 0.3975 0.7413 0.2740; 0.6235 0.7587 0.7260; 0.2629 0.7408 0.0000; 0.8975 0.7587 0.2740; 0.8975 0.2413 0.2740; 0.7152 0.5000 0.4082; 0.5805 0.5000 0.1363; 0.7629 0.7592 0.0000; 0.7629 0.2408 0.0000"}}, "notes_on_the_results": {"doubts": ["In PBEsol and the LDA the cell is polar, so its permittivity may be a frozen ferroelectric's, and far from that at room temperature."]}, "run_times": ["a search with the learned potential PET-MAD, 2 runs (34 atoms): 135 to 143 s each on 16 vCPUs (AMD EPYC).", "PBEsol relaxation in VASP, 9 runs (34 atoms): 237 to 1,261 s each on 32 vCPUs (AMD EPYC, Intel Xeon).", "PBEsol forces on displaced atoms in VASP, 8 runs (34 atoms): 909 to 2,192 s each on 32 vCPUs (AMD EPYC, Intel Xeon).", "r²SCAN+rVV10 relaxation in VASP, 2 runs (34 atoms): 1,142 to 1,880 s each on 32 vCPUs (AMD EPYC).", "PBEsol permittivity and Born charges by perturbation theory in VASP, 3 runs (34 atoms): 1,608 to 3,455 s each on 32 vCPUs (AMD EPYC, Intel Xeon).", "r²SCAN+rVV10 forces on displaced atoms in VASP, 7 runs (34 atoms): 891 to 1,718 s each on 32 vCPUs (AMD EPYC, Intel Xeon).", "r²SCAN+rVV10 relaxation under constant forces in VASP (34 atoms): 1,462 s on 32 vCPUs (Intel Xeon).", "r²SCAN+rVV10 levels on a fine mesh in VASP (34 atoms): 447 s on 32 vCPUs (AMD EPYC).", "PBEsol relaxation under constant forces in VASP (34 atoms): 317 s on 32 vCPUs (Intel Xeon).", "PBEsol levels on a fine mesh in VASP, 3 runs (34 atoms): 279 to 321 s each on 32 vCPUs (AMD EPYC).", "LDA relaxation in VASP, 2 runs (34 atoms): 338 to 762 s each on 32 vCPUs (AMD EPYC, Intel Xeon).", "LDA forces on displaced atoms in VASP, 4 runs (34 atoms): 330 to 1,612 s each on 32 vCPUs (AMD EPYC).", "LDA permittivity and Born charges by perturbation theory in VASP (34 atoms): 2,372 s on 32 vCPUs (AMD EPYC).", "LDA relaxation under constant forces in VASP (34 atoms): 393 s on 32 vCPUs (AMD EPYC).", "LDA levels on a fine mesh in VASP (34 atoms): 260 s on 32 vCPUs (AMD EPYC).", "HSE06 single point in VASP, 2 runs (34 atoms): 1,145 to 1,433 s each on 32 vCPUs (Intel Xeon).", "dielectric-dependent hybrid single point in VASP (34 atoms): 1,324 s on 32 vCPUs (AMD EPYC)."]}